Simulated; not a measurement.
{"material": "amorphous Ge₈Te₆₀S₃₂", "nominal_atomic_percent": {"Ge": 8.0, "S": 32.0, "Te": 60.0}, "how_its_cells_were_made": "A learned potential (a NEP) cooled 6 melts of about 100 atoms (starting temperature 1200 K) at 0.7 K/ps, under 0.3 GPa, and another, PET-MAD, annealed them. VASP, in r²SCAN+rVV10 without spin, then relaxed each glass's atoms and volume at 0 K. The melts were cooled under a load, which was chosen to bring six trial glasses near their measured densities. So fast a quench leaves more disorder than a real glass has, and the composition may really crystallise or unmix.", "cell": "Number 1 of 6. One cell's values scatter about the glass's.", "atoms_in_the_cell": {"Ge": 8, "S": 32, "Te": 60}, "structure": {"method": "A learned potential's quench, last relaxed in r²SCAN+rVV10 by our DFT code.", "cubic_cell_side_angstrom": 14.83, "positions_angstrom": {"Ge": [[11.07, 9.7, 13.12], [11.91, 12.54, 11.09], [5.76, 14.27, 8.75], [0.16, 11.8, 9.62], [10.29, 7.07, 10.75], [8.88, 4.47, 9.15], [7.25, 1.99, 9.23], [12.72, 9.33, 10.22]], "S": [[6.82, 12.56, 13.23], [11.45, 11.03, 9.52], [9.1, 1.26, 1.75], [4.19, 13.64, 7.34], [10.8, 4.53, 8.15], [8.32, 6.5, 9.86], [5.58, 7.67, 3.17], [7.07, 3.82, 7.97], [7.71, 0.22, 7.92], [1.58, 8.85, 14.71], [9.49, 8.86, 11.78], [7.64, 10.83, 14.09], [1.93, 9.78, 12.9], [14.8, 9.56, 9.49], [11.89, 7.53, 9.23], [14.1, 12.67, 11.46], [3.7, 2.14, 3.19], [2.8, 13.96, 1.57], [5.36, 1.19, 10.1], [2.33, 12.14, 9.87], [10.91, 14.44, 10.69], [11.13, 5.32, 11.88], [10.87, 11.95, 13.01], [12.46, 14.11, 5.16], [10.76, 9.11, 0.39], [10.94, 14.27, 6.55], [8.75, 2.79, 10.67], [6.06, 12.25, 9.66], [8.08, 9.5, 7.76], [14.12, 12.54, 7.71], [13.05, 9.06, 12.41], [7.36, 1.59, 13.64]], "Te": [[4.08, 0.52, 5.49], [11.0, 1.78, 7.51], [7.18, 11.12, 1.61], [9.05, 0.01, 14.46], [6.7, 7.67, 13.84], [14.53, 3.59, 8.79], [6.17, 11.57, 4.76], [12.49, 1.33, 3.8], [2.43, 13.81, 13.64], [9.91, 5.35, 13.95], [0.69, 2.18, 11.93], [4.39, 8.53, 8.0], [7.59, 6.77, 2.21], [4.08, 10.96, 12.88], [14.68, 4.64, 13.12], [13.74, 4.7, 6.34], [4.61, 5.33, 10.03], [0.65, 8.14, 6.59], [8.44, 11.72, 6.9], [1.81, 1.18, 2.03], [12.97, 3.8, 1.48], [13.52, 13.4, 1.62], [2.79, 4.83, 3.85], [14.32, 7.49, 2.73], [10.18, 6.77, 6.02], [6.02, 5.11, 13.27], [14.71, 2.62, 4.84], [9.51, 14.24, 3.28], [1.95, 7.59, 4.16], [3.49, 1.9, 13.75], [10.8, 12.72, 1.36], [11.79, 6.81, 0.54], [3.02, 7.29, 11.27], [14.79, 11.1, 0.57], [6.64, 4.16, 1.81], [3.84, 8.17, 1.4], [9.14, 2.75, 4.84], [4.42, 10.91, 1.87], [1.21, 4.53, 1.51], [10.58, 11.04, 5.23], [6.51, 8.47, 6.2], [6.55, 3.69, 4.54], [1.55, 14.16, 5.09], [2.22, 2.68, 8.08], [5.69, 8.99, 11.61], [14.32, 0.53, 14.03], [2.49, 10.16, 6.82], [7.94, 12.71, 11.09], [10.63, 4.91, 4.03], [2.43, 14.38, 10.82], [0.4, 6.39, 11.14], [5.71, 1.27, 0.57], [3.3, 5.18, 7.6], [12.69, 1.18, 9.69], [9.43, 8.8, 4.13], [13.95, 10.15, 3.07], [12.06, 2.22, 14.26], [6.38, 14.23, 4.04], [3.28, 4.9, 14.17], [0.17, 14.77, 7.49]]}}, "density": {"method": "The volume that VASP's r²SCAN+rVV10 gave after the learned potential's quench.", "known_error": "It was about 4% under the measured density in 32 chalcogenide glasses and films.", "g_per_cm3": 4.72}, "thermal_conductivity": {"method": "Calculated by the harmonic theory of Allen and Feldman, in r²SCAN+rVV10 without spin, by our plane-wave PAW DFT code. That relaxed the cell's atoms again at its volume, to 0.003 eV/Å, and found its force constants by perturbation theory, at 300 eV and Γ. They were interpolated to 4×4×4 wavevectors. The long-ranged forces of the Born charges are left out in this cell, where the filled and empty levels at that k-point, which may be a defect's, lie within 0.5 eV, and the levels there are smeared by 0.05 eV. A mode's diffusivity sums its couplings to the others by the heat flux, and we gave that sum's delta function a Gaussian's standard deviation of 0.34 meV, which is four spacings of the lower half of the modes. The modes have Bose–Einstein statistics, and the structure is frozen at every temperature. Anharmonicity, the long free paths of sound waves, any electrons' heat and a film's interfaces are left out.", "known_error": "It usually reads low, and it failed its check on changes. For about 35 chalcogenide glasses and films at room temperature, it gave a median of about 0.75 of the measured value, and 0.6 to 1.15 for eight in ten. Most bulk selenides read about 0.7, as did Ge₂Sb₂Te₅, the best-measured film, while one laboratory's films and two Te-rich glasses mostly read high. It followed the changes among bulk Ge–Ga–Se glasses, but among like tellurides it did worse than assuming none. Other temperatures are unchecked, and many such glasses soften or crystallise below 600 K.", "at_300_k_w_per_m_k": 0.138, "along_x_y_and_z_at_300_k_w_per_m_k": [0.122, 0.163, 0.128], "by_temperature_w_per_m_k": {"100 K": 0.128, "150 K": 0.134, "200 K": 0.136, "250 K": 0.137, "300 K": 0.138, "400 K": 0.138, "500 K": 0.139, "600 K": 0.139}}, "run_times": ["r²SCAN+rVV10 relaxation, perturbation theory and Allen–Feldman sums in our DFT code (100 atoms): 977 s on 16 vCPUs (AMD EPYC)."]}